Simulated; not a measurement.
{"formula": "In7GaP8", "space_group": "F-43m", "property": "point defect", "of": {"defect": "Mg on Ga's site"}, "method": {"name": "HSE06 supercell at one k-point, with the atoms held where r²SCAN+rVV10 left them after a search in PBEsol, and corrected for its size", "program": "VASP 6.6.1, with our DFT code for the band gap and the permittivities, and pydefect 0.10.1 for the correction", "known_error": "Only two deep acceptors' levels were checked, which were 0.06 and 0.13 eV deeper than measured."}, "notes": ["Charges from +1 to −1 were calculated, in a supercell of 64 atoms whose images lie 11.7 Å apart. There, at one mean-value k-point, away from Γ, VASP relaxed eight defect structures with PBEsol, and then, with r²SCAN+rVV10, the best at each charge that the defect held. A relaxation stops, often at its first step in the second functional, once it is predicted to gain under 4 meV more in the first or 8 meV in the second, and that gain is counted. One that runs out of steps may have up to 50 meV left. The size correction (after Kumagai and Oba) uses a static permittivity of 12.5.", "Only the nearest neighbours are listed, so longer bonds may be left out.", "A shallow level's depth isn't the hybrid's own, since the model takes its mass and permittivity from the study in r²SCAN."], "caution": "Some of these results are doubtful; see the notes after them.", "structure": {"cell": {"a": 11.661}, "sites": [["In", "4a", 0, 0, 0], ["In", "24g", 0.0004, 0.25, 0.25], ["Ga", "4b", 0.5, 0.5, 0.5], ["P", "16e", 0.3804, 0.3804, 0.3804], ["P", "16e", 0.875, 0.875, 0.875]], "relaxed_in": "r²SCAN+rVV10", "starting_structure": "an ordered model of a disordered alloy, made by putting other elements into a structure from the Materials Project or the Crystallography Open Database and relaxing it with the learned potential PET-OMat"}, "values": {"host_band_gap_eV": 1.41, "stable_charges": [0, -1], "transition_levels": [{"charges": "0/-1", "above_valence_band_eV": 0.05, "below_conduction_band_eV": 1.36, "kind": "shallow acceptor"}]}, "ground_state": {"method": "r²SCAN+rVV10", "program": "our DFT code", "energy_above_hull_meV_per_atom": 14, "magnetic_order": "none"}, "notes_on_the_results": {"notes": ["VASP then ran HSE06 on two of the defect's structures and on the perfect cell, with the atoms held. Those are the states that were stable in r²SCAN or might become so, and the hybrid hasn't tested any other charge. The valence-band top is the perfect cell's highest level, moved by r²SCAN's step from its k-point to the true top, and the gap of 1.4 eV is HSE06's by our DFT code.", "As the Fermi level rises through the gap, the defect's charge goes from 0 to −1. (0/−1) is shallow: no deeper state of its hole was found, and a hydrogen-like model with a calculated band mass of 0.56 free-electron masses binds it by roughly 0.049 eV. No positive state was found to be stable in the gap.", "Counting from the valence-band top, the study from r²SCAN+rVV10's energies, in the same gap, has (0/−1) shallow, about 0.049 eV from the valence-band top by a hydrogen-like model.", "At a charge of −1, it has 4 P at 2.52 Å, where Ga had 4 P at 2.41 Å.", "In HSE06 some of the charge is in a band at a charge of 0, so that state is left out.", "These further numbers aren't settled. A state at a charge of 0 isn't counted, since some of the charge is in a band. If it is counted, then by HSE06's own states, at 0 and −1, (0/−1) lies 0.08 eV above the valence-band top. The energy of so spread a hole depends on the cell. At its one k-point, the perfect crystal's highest filled level lies 0.16 eV below the valence-band top, and the hole gains up to 0.08 eV by exchange with itself.", "The remaining notes are on the crystal's structure and ground state.", "At its size, the gap in r²SCAN+rVV10 is typically 20 to 40% too narrow, by our tests, and can be under half the real one."]}, "run_times": {"this_property": ["Our DFT code, r²SCAN single point, 2 runs (16 atoms): 5 s (3×3×3 k-mesh) and 8 s (5×5×5 k-mesh) on 4 vCPUs (AMD EPYC).", "Our DFT code, r²SCAN single point with band energies, 3 runs (16 atoms): from 6 s (3×3×3 k-mesh, bands at 2 k-points) to 12 s (3×3×3 k-mesh, bands at 22 k-points) on 4 vCPUs (AMD EPYC), summing to 28 s.", "Our DFT code, HSE06 single point (16 atoms, 4×4×4 k-mesh): 46 s on 16 vCPUs (AMD EPYC).", "Our DFT code, r²SCAN DFPT Γ-point phonons, permittivity and Born charges with their ground state (16 atoms, 4×4×4 k-mesh, 6×6×6 k-mesh for the density and further k-points of its own for the field's response): 83 s on 16 vCPUs (AMD EPYC).", "pydefect, finite-size charge corrections, 8 runs: 2 to 3 s each on 4 vCPUs, summing to 17 s.", "Its runs, timed or not, include those on the perfect crystal, and the semilocal search for the defect's structures."]}}